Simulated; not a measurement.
{"formula": "Li2Ba3V2O7Cl4", "space_group": "C2/m", "property": "band gap", "method": {"name": "HSE06, without phonons or spin–orbit coupling, but for the values that name the coupling", "program": "dft"}, "notes": ["HSE06's band edges were sought on its k-mesh, at points where the ground state's bands lie at or near their edges, and where its own levels pointed to a narrower gap. So a place that symmetry doesn't fix is usually taken from those bands, and is only rough.", "Coordinates of k are in the reciprocal axes of the conventional cell."], "structure": {"cell": {"a": 16.102, "b": 5.779, "c": 14.409, "beta": 90.33}, "sites": [["Li", "4e", 0.25, 0.25, 0], ["Li", "4i", 0.1973, 0, 0.3835], ["Ba", "2a", 0, 0, 0], ["Ba", "2c", 0, 0, 0.5], ["Ba", "4i", 0.3646, 0, 0.7727], ["Ba", "4i", 0.365, 0, 0.2204], ["V", "4i", 0.0032, 0, 0.2484], ["V", "4i", 0.1893, 0, 0.6268], ["O", "4i", 0.0882, 0, 0.6794], ["O", "4i", 0.0872, 0, 0.318], ["O", "4i", 0.1701, 0, 0.5128], ["O", "8j", 0.0022, 0.2327, 0.178], ["O", "8j", 0.242, 0.2352, 0.6647], ["Cl", "4i", 0.185, 0, 0.8794], ["Cl", "4i", 0.1878, 0, 0.1211], ["Cl", "4i", 0.3837, 0, 0.9985], ["Cl", "4i", 0.4957, 0, 0.3847]], "relaxed_in": "r²SCAN", "starting_structure": "a measured one from the Crystallography Open Database"}, "values": {"band_gap_eV": 4.54, "gap_type": "indirect", "valence_top_at": "zone-boundary point k = (0.5, 0.5, −0.5)", "conduction_bottom_at": "zone-boundary point k = (0, 0, 0.5)", "least_direct_gap_eV": 4.59, "least_direct_gap_at": "near k = (0, 0.18, 0)", "band_gap_with_spin_orbit_eV": 4.54}, "ground_state": {"method": "r²SCAN", "program": "dft", "energy_above_hull_meV_per_atom": 0, "band_gap_eV": 3.48, "magnetic_order": "none"}, "notes_on_the_results": {"notes": ["Spin–orbit coupling doesn't change the gap in r²SCAN on this structure, and so is taken not to change HSE06's."], "on_the_method": {"known_error": "In our tests on 35 oxides of early transition metals to which it gave over 4 eV, HSE06's gap was always wider than the measured one, mostly an edge of absorption, by 1.0 eV on average."}}, "run_times": {"this_property": ["HSE06 single point with band energies (36 atoms, 12 k-points, bands at 5 k-points): 41 s on 32 vCPUs (AMD EPYC).", "r²SCAN+SOC single point with band energies (36 atoms, 16 k-points, with a search for the band edges over many further k-points): 30 s on 16 vCPUs (AMD EPYC).", "Together these used 30 vCPU-minutes.", "Of these, the runs added for a study of the band edges with spin–orbit coupling (methods run: r²SCAN+SOC) used 8.0 vCPU-minutes.", "A calculation may also rest on runs that weren't added for it."]}}